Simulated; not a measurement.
{"formula": "Ni2SnS3", "space_group": "P-3m1", "property": "band gap", "method": {"name": "HSE06, without phonons or spin–orbit coupling", "program": "dft", "known_error": "In our tests on 44 magnetic insulators of 3d metals, HSE06 missed the measured gap, mostly an edge of absorption, by 0.7 eV on average, and was usually too wide."}, "notes": ["Whether the gap is direct is judged in the zone of the magnetic cell, which is twice as large as the crystal's primitive cell and folds its bands.", "HSE06 can open a false gap in a magnetic chalcogenide, pnictide or intermetallic compound of V, Cr, Fe, Co or Ni that is really a metal, or make a real gap far too wide: in one of our tests three times the measured one.", "HSE06 with spin–orbit coupling isn't set up here for magnets.", "Spin–orbit coupling, which is left out, may change this gap.", "The remaining notes are on the crystal's structure and ground state.", "Without a U, r²SCAN can turn an insulating sulfide or selenide with moments into a metal, as r²SCAN did GaV₄S₈ in our tests, though most such metals had no gap in HSE06 either.", "r²SCAN can give a metal moments that are too large, or that the real one lacks, and can choose the wrong order."], "caution": "The crystal's structure or ground state is in some doubt; see the notes after the results.", "values": {"band_gap_eV": 0.11, "gap_type": "indirect", "least_direct_gap_eV": 0.62, "band_gap_with_spin_orbit_eV": null}, "structure": {"cell": {"a": 6.888, "c": 5.086}, "sites": [["Ni", "1a", 0, 0, 0], ["Ni", "3e", 0.5, 0, 0], ["Sn", "2d", "1/3", "2/3", 0.3883], ["S", "6i", 0.1769, 0.8231, 0.779]], "relaxed_in": "r²SCAN", "starting_structure": "a calculated one from the Alexandria database"}, "ground_state": {"method": "r²SCAN", "program": "dft", "energy_above_hull_meV_per_atom": 59, "band_gap_eV": 0.0, "band_gap_with_spin_orbit_eV": 0.0, "magnetic_order": "antiferromagnetic"}, "notes_on_the_results": {"notes": ["The remaining notes are on the crystal's structure and ground state.", "A non-collinear magnetic order, of which none was calculated, is likely to be lower."]}, "run_times": {"this_property": ["HSE06 single point with band energies, 4 runs (24 atoms, 45 k-points, spin-polarised): from 96 s (bands at 7 k-points) to 3.7 min (bands at 8 k-points) on 32 vCPUs, summing to 12 min.", "PBEsol+U single point, 5 runs (24 atoms, 12 k-points, spin-polarised): 17 to 62 s each on 4 vCPUs, summing to 3.0 min.", "PBEsol+U search for the lowest filling of the orbitals (24 atoms, 12 k-points, spin-polarised, light settings): 77 s on 4 vCPUs (AMD EPYC).", "PBEsol+U single point (24 atoms, 12 k-points, spin-polarised): 52 s on 4 vCPUs (Intel Xeon).", "Together these used 6.5 vCPU-hours."]}}